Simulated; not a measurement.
{"material": "AgNbO₃/KNbO₃ on SrTiO₃(001)", "family": "junctions of perovskite oxides", "design": {"substrate": "SrTiO3", "face": "001", "first": "AgNbO3", "second": "KNbO3"}, "junction": "AgNbO₃/KNbO₃ on SrTiO₃(001)", "structure": "perovskite", "substrate": "SrTiO₃", "face": "(001)", "method": {"program": "dft", "version": "0.2.0 for most permittivities and relaxations of superlattices", "settings": "PAW at 520 eV. Each layer is relaxed in r²SCAN as a strained bulk crystal. Its band edges are those of a dielectric-dependent hybrid, which is PBE0 with its share of exact exchange set once to the inverse of the layer's electronic permittivity in r²SCAN. r²SCAN adds the shifts from a finer k-mesh and from spin–orbit coupling. The potentials at the atoms of an r²SCAN superlattice line up the two layers, whose middles are held while the interfaces relax, and the barriers are the mean of its two interfaces'."}, "check_against_measurements": {"summary": "The barrier for holes was compared with five measured junctions (Schafranek et al., 2011; Treske et al., 2015; Baniecki et al., 2017; Kim et al., 2019; Hoffmann et al., 2026), which are too few for a verdict. Two of the five are photoemission values that their authors think 0.3 and 0.4 eV too small, and two more junctions were left out since laboratories disagree. Its mean error was 0.58 eV in a value, more than the measured values' mean size of 0.34 eV, and 0.43 eV in a change between two junctions, which beats predicting no change (0.73 eV) only through one of the five. Two barriers calculated as 1.1 eV were measured as 0.16 and 0.30 eV, and one calculated as −0.54 eV as 0.15 eV. HSE06, which hadn't been chosen beforehand, did better on the same five, with 0.37 eV in a value and 0.16 eV in a change. The barrier for electrons did worse than predicting no change, with a mean error of 1.2 eV on six junctions, whose values were derived from valence offsets and gaps, or from tunnelling fits that their authors call underestimates (Kim et al., 2017 and 2019; Cho et al., 2021). Alloys and the gaps are unchecked.", "properties": {"barrier for holes": {"bar": "missed, with too few cases, an error in a change of 0.43 eV, against a bar of 0.35 and 0.73 for predicting no change, and an error in a value of 0.58 eV, against a bar of 0.17", "least_change_taken_as_resolved": "0.75 eV"}}, "failed": {"barrier for electrons": "an error in a change of 0.83 eV, against a bar of 0.13 and 0.27 for predicting no change"}}, "warnings": "An alloy is one small ordered cell, the interfaces are undoped, and the atoms don't vibrate. Whether a layer could be grown, or would relax its strain, separate or take another structure, is untested. Each bulk layer keeps a centre of inversion, so a ferroelectric is calculated unpolarised. The superlattice's free planes can polarise. In five junctions with a titanate, barring their moves in the plane changed the r²SCAN line-up by up to 0.05 eV. Relaxed in the DFT code's r²SCAN, eleven alloys' lattice constants lay from 0.1% below to 0.8% above the interpolated ones, so an alloy's strains can be out by that much. Two B cations in equal amounts are in rock-salt order, whose gap may be far from a random alloy's. The layers share an AO plane at one interface and a BO₂ plane at the other, and the barriers are the mean of the two. Those planes leave no charge even where the cations' valences differ, so any electron gas is left out.", "definitions": "The barrier for electrons is the second layer's conduction edge less the first's, and that for holes is the first's valence edge less the second's. Of the four methods, the last is the result, and the only one that the check against measurements speaks of. The substrate only sets the lattice in the plane. Strain is positive under tension, against a lattice that in an alloy is interpolated linearly between calculated ones.", "barriers_from_the_first_layer_into_the_second_eV": {"r²SCAN": {"electrons": -0.134, "holes": 0.674}, "HSE06": {"electrons": -0.138, "holes": 0.563}, "dielectric-dependent hybrid": {"electrons": -0.051, "holes": 0.839}, "that hybrid with spin–orbit coupling": {"electrons": -0.09, "holes": 0.895}}, "calculated_alignment": "between straddling and staggered, as one barrier is under 0.1 eV", "layers": [{"material": "AgNbO₃", "is_an_ordered_model_of_an_alloy": false, "strains_along_the_cell_vectors_in_the_plane_percent": [-0.56, -0.56], "principal_strains_in_the_plane_percent": [-0.56, -0.56], "strain_along_the_growth_percent": 0.52, "mean_bonds_A": {"Nb–O": 1.991}, "mean_B_O_B_angles_degrees": {"in the plane": 158.2, "across the plane": 163.7}, "electronic_permittivity_r2scan": 7.23, "share_of_exact_exchange": 0.138, "orbitals_of_the_edges_r2scan": {"valence": {"O 2p": 0.424, "Ag 4d": 0.575}, "conduction": {"Nb 4d": 0.999}}, "gap_eV": {"r²SCAN": 1.462, "HSE06": 2.469, "dielectric-dependent hybrid": 2.24, "that hybrid with spin–orbit coupling": 2.178}, "structure_before_relaxing_A": {"symbols": ["O", "O", "O", "O", "O", "O", "O", "O", "O", "O", "O", "O", "Nb", "Nb", "Nb", "Nb", "Ag", "Ag", "Ag", "Ag"], "cell": [[5.524, 0.0, 0.0], [0.0, 5.524, 0.0], [0.0, 0.0, 7.882423]], "positions": [[1.2429, 1.5191, -0.197059], [4.0049, 1.2429, 0.197059], [1.5191, 4.2811, -0.197059], [4.2811, 4.0049, 0.197059], [0.276202, 0.0, 1.970606], [2.485798, 2.762, 1.970606], [1.2429, 1.5191, 4.138271], [4.0049, 1.2429, 3.744152], [1.5191, 4.2811, 4.138271], [4.2811, 4.0049, 3.744152], [-0.276202, 0.0, 5.911817], [3.038202, 2.762, 5.911817], [0.0, 0.0, 0.0], [2.762, 2.762, 0.0], [0.0, 0.0, 3.941211], [2.762, 2.762, 3.941211], [2.762, 0.0, 1.970606], [0.0, 2.762, 1.970606], [2.762, 0.0, 5.911817], [0.0, 2.762, 5.911817]]}, "structure_after_relaxing_A": {"symbols": ["O", "O", "O", "O", "O", "O", "O", "O", "O", "O", "O", "O", "Nb", "Nb", "Nb", "Nb", "Ag", "Ag", "Ag", "Ag"], "cell": [[5.524, 0.0, 0.0], [0.0, 5.524, 0.0], [0.0, 0.0, 7.897162]], "positions": [[1.153519, 1.605676, 7.697595], [3.915519, 1.156324, 0.199567], [1.608481, 4.367676, 7.697595], [4.370481, 3.918324, 0.199567], [0.277247, 0.056653, 1.974291], [2.484753, 2.818653, 1.974291], [1.153519, 1.605676, 4.148148], [3.915519, 1.156324, 3.749014], [1.608481, 4.367676, 4.148148], [4.370481, 3.918324, 3.749014], [5.246753, -0.056653, 5.922872], [3.039247, 2.705347, 5.922872], [0.0, 0.0, -0.0], [2.762, 2.762, -0.0], [0.0, 0.0, 3.948581], [2.762, 2.762, 3.948581], [2.760352, -0.04939, 1.974291], [0.001648, 2.71261, 1.974291], [2.763648, 0.04939, 5.922872], [-0.001648, 2.81139, 5.922872]]}}, {"material": "KNbO₃", "is_an_ordered_model_of_an_alloy": false, "strains_along_the_cell_vectors_in_the_plane_percent": [-2.26, -2.26], "principal_strains_in_the_plane_percent": [-2.26, -2.26], "strain_along_the_growth_percent": 0.91, "mean_bonds_A": {"Nb–O": 1.974}, "mean_B_O_B_angles_degrees": {"in the plane": 179.7, "across the plane": 179.9}, "electronic_permittivity_r2scan": 5.63, "share_of_exact_exchange": 0.178, "orbitals_of_the_edges_r2scan": {"valence": {"O 2p": 0.999}, "conduction": {"Nb 4d": 1.0}}, "gap_eV": {"r²SCAN": 2.002, "HSE06": 2.894, "dielectric-dependent hybrid": 3.028, "that hybrid with spin–orbit coupling": 2.983}, "structure_before_relaxing_A": {"symbols": ["O", "O", "O", "O", "O", "O", "O", "O", "O", "O", "O", "O", "Nb", "Nb", "Nb", "Nb", "K", "K", "K", "K"], "cell": [[5.524, 0.0, 0.0], [0.0, 5.524, 0.0], [0.0, 0.0, 8.102603]], "positions": [[1.2429, 1.5191, -0.202594], [4.0049, 1.2429, 0.202594], [1.5191, 4.2811, -0.202594], [4.2811, 4.0049, 0.202594], [0.276161, 0.0, 2.025651], [2.485839, 2.762, 2.025651], [1.2429, 1.5191, 4.253895], [4.0049, 1.2429, 3.848708], [1.5191, 4.2811, 4.253895], [4.2811, 4.0049, 3.848708], [-0.276161, 0.0, 6.076952], [3.038161, 2.762, 6.076952], [0.0, 0.0, 0.0], [2.762, 2.762, 0.0], [0.0, 0.0, 4.051302], [2.762, 2.762, 4.051302], [2.762, 0.0, 2.025651], [0.0, 2.762, 2.025651], [2.762, 0.0, 6.076952], [0.0, 2.762, 6.076952]]}, "structure_after_relaxing_A": {"symbols": ["O", "O", "O", "O", "O", "O", "O", "O", "O", "O", "O", "O", "Nb", "Nb", "Nb", "Nb", "K", "K", "K", "K"], "cell": [[5.524, 0.0, 0.0], [0.0, 5.524, 0.0], [0.0, 0.0, 8.064634]], "positions": [[1.378053, 1.383935, 8.0637], [4.140053, 1.378065, 0.000934], [1.383947, 4.145935, 8.0637], [4.145947, 4.140065, 0.000934], [0.001094, 0.00026, 2.016159], [2.760906, 2.76226, 2.016159], [1.378053, 1.383935, 4.033251], [4.140053, 1.378065, 4.031383], [1.383947, 4.145935, 4.033251], [4.145947, 4.140065, 4.031383], [5.522906, -0.00026, 6.048476], [2.763094, 2.76174, 6.048476], [0.0, -0.0, 0.0], [2.762, 2.762, 0.0], [0.0, -0.0, 4.032317], [2.762, 2.762, 4.032317], [2.762119, 2.6e-05, 2.016159], [-0.000119, 2.762026, 2.016159], [2.761881, -2.6e-05, 6.048476], [0.000119, 2.761974, 6.048476]]}}], "superlattice": {"thicknesses_A": {"AgNbO₃": 21.7, "KNbO₃": 26.2}, "atoms_held": [1, 3, 6, 8, 11, 14, 17, 20, 23, 26, 29, 31, 34, 36, 39, 42, 45, 48, 51, 53, 56, 59, 63, 66, 70, 73, 76, 79, 82, 85, 89, 92, 95, 98, 102, 105, 108, 111, 115, 118], "structure_before_relaxing_A": {"symbols": ["O", "O", "O", "O", "O", "O", "O", "O", "O", "O", "O", "O", "O", "O", "O", "O", "O", "O", "O", "O", "O", "O", "O", "O", "O", "O", "O", "O", "O", "O", "O", "O", "O", "Nb", "Nb", "Nb", "Nb", "Nb", "Nb", "Nb", "Nb", "Nb", "Nb", "Nb", "Ag", "Ag", "Ag", "Ag", "Ag", "Ag", "Ag", "Ag", "Ag", "Ag", "Ag", "O", "O", "O", "O", "O", "O", "O", "O", "O", "O", "O", "O", "O", "O", "O", "O", "O", "O", "O", "O", "O", "O", "O", "O", "O", "O", "O", "O", "O", "O", "O", "O", "O", "O", "O", "O", "O", "O", "O", "Nb", "Nb", "Nb", "Nb", "Nb", "Nb", "Nb", "Nb", "Nb", "Nb", "Nb", "Nb", "Nb", "K", "K", "K", "K", "K", "K", "K", "K", "K", "K", "K", "K", "K"], "cell": [[5.524, 0.0, 0.0], [0.0, 5.524, 0.0], [0.0, 0.0, 47.927256]], "positions": [[1.153519, 1.605676, 47.727689], [1.153519, 1.605676, 7.697595], [1.153519, 1.605676, 15.594757], [3.915519, 1.156324, 8.096729], [3.915519, 1.156324, 15.993891], [1.608481, 4.367676, 47.727689], [1.608481, 4.367676, 7.697595], [1.608481, 4.367676, 15.594757], [4.370481, 3.918324, 8.096729], [4.370481, 3.918324, 15.993891], [0.277247, 0.056653, 1.974291], [0.277247, 0.056653, 9.871453], [0.277247, 0.056653, 17.768615], [2.484753, 2.818653, 1.974291], [2.484753, 2.818653, 9.871453], [2.484753, 2.818653, 17.768615], [1.153519, 1.605676, 4.148148], [1.153519, 1.605676, 12.04531], [1.153519, 1.605676, 19.942472], [3.915519, 1.156324, 3.749014], [3.915519, 1.156324, 11.646176], [3.915519, 1.156324, 19.543338], [1.608481, 4.367676, 4.148148], [1.608481, 4.367676, 12.04531], [1.608481, 4.367676, 19.942472], [4.370481, 3.918324, 3.749014], [4.370481, 3.918324, 11.646176], [4.370481, 3.918324, 19.543338], [5.246753, 5.467347, 5.922872], [5.246753, 5.467347, 13.820034], [3.039247, 2.705347, 5.922872], [3.039247, 2.705347, 13.820034], [3.039247, 2.705347, 21.717196], [0.0, 0.0, -0.0], [0.0, 0.0, 7.897162], [0.0, 0.0, 15.794324], [2.762, 2.762, 7.897162], [2.762, 2.762, 15.794324], [0.0, 0.0, 3.948581], [0.0, 0.0, 11.845743], [0.0, 0.0, 19.742905], [2.762, 2.762, 3.948581], [2.762, 2.762, 11.845743], [2.762, 2.762, 19.742905], [2.760352, 5.47461, 1.974291], [2.760352, 5.47461, 9.871453], [2.760352, 5.47461, 17.768615], [0.001648, 2.71261, 1.974291], [0.001648, 2.71261, 9.871453], [0.001648, 2.71261, 17.768615], [2.763648, 0.04939, 5.922872], [2.763648, 0.04939, 13.820034], [5.522352, 2.81139, 5.922872], [5.522352, 2.81139, 13.820034], [5.522352, 2.81139, 21.717196], [1.378053, 1.383935, 23.73242], [1.378053, 1.383935, 31.797054], [1.378053, 1.383935, 39.861688], [4.140053, 1.378065, 23.734288], [4.140053, 1.378065, 31.798922], [4.140053, 1.378065, 39.863556], [4.140053, 1.378065, 0.000934], [1.383947, 4.145935, 23.73242], [1.383947, 4.145935, 31.797054], [1.383947, 4.145935, 39.861688], [4.145947, 4.140065, 23.734288], [4.145947, 4.140065, 31.798922], [4.145947, 4.140065, 39.863556], [4.145947, 4.140065, 0.000934], [0.001094, 0.00026, 25.749513], [0.001094, 0.00026, 33.814147], [0.001094, 0.00026, 41.878781], [2.760906, 2.76226, 25.749513], [2.760906, 2.76226, 33.814147], [2.760906, 2.76226, 41.878781], [1.378053, 1.383935, 27.766605], [1.378053, 1.383935, 35.831239], [1.378053, 1.383935, 43.895873], [4.140053, 1.378065, 27.764737], [4.140053, 1.378065, 35.829371], [4.140053, 1.378065, 43.894005], [1.383947, 4.145935, 27.766605], [1.383947, 4.145935, 35.831239], [1.383947, 4.145935, 43.895873], [4.145947, 4.140065, 27.764737], [4.145947, 4.140065, 35.829371], [4.145947, 4.140065, 43.894005], [5.522906, 5.52374, 21.717196], [5.522906, 5.52374, 29.78183], [5.522906, 5.52374, 37.846464], [5.522906, 5.52374, 45.911098], [2.763094, 2.76174, 29.78183], [2.763094, 2.76174, 37.846464], [2.763094, 2.76174, 45.911098], [0.0, 0.0, 23.733354], [0.0, 0.0, 31.797988], [0.0, 0.0, 39.862622], [2.762, 2.762, 23.733354], [2.762, 2.762, 31.797988], [2.762, 2.762, 39.862622], [2.762, 2.762, -0.0], [0.0, 0.0, 27.765671], [0.0, 0.0, 35.830305], [0.0, 0.0, 43.894939], [2.762, 2.762, 27.765671], [2.762, 2.762, 35.830305], [2.762, 2.762, 43.894939], [2.762119, 2.6e-05, 25.749513], [2.762119, 2.6e-05, 33.814147], [2.762119, 2.6e-05, 41.878781], [5.523881, 2.762026, 25.749513], [5.523881, 2.762026, 33.814147], [5.523881, 2.762026, 41.878781], [2.761881, 5.523974, 21.717196], [2.761881, 5.523974, 29.78183], [2.761881, 5.523974, 37.846464], [2.761881, 5.523974, 45.911098], [0.000119, 2.761974, 29.78183], [0.000119, 2.761974, 37.846464], [0.000119, 2.761974, 45.911098]]}, "structure_after_relaxing_A": {"symbols": ["O", "O", "O", "O", "O", "O", "O", "O", "O", "O", "O", "O", "O", "O", "O", "O", "O", "O", "O", "O", "O", "O", "O", "O", "O", "O", "O", "O", "O", "O", "O", "O", "O", "Nb", "Nb", "Nb", "Nb", "Nb", "Nb", "Nb", "Nb", "Nb", "Nb", "Nb", "Ag", "Ag", "Ag", "Ag", "Ag", "Ag", "Ag", "Ag", "Ag", "Ag", "Ag", "O", "O", "O", "O", "O", "O", "O", "O", "O", "O", "O", "O", "O", "O", "O", "O", "O", "O", "O", "O", "O", "O", "O", "O", "O", "O", "O", "O", "O", "O", "O", "O", "O", "O", "O", "O", "O", "O", "O", "Nb", "Nb", "Nb", "Nb", "Nb", "Nb", "Nb", "Nb", "Nb", "Nb", "Nb", "Nb", "Nb", "K", "K", "K", "K", "K", "K", "K", "K", "K", "K", "K", "K", "K"], "cell": [[5.524, 0.0, 0.0], [0.0, 5.524, 0.0], [0.0, 0.0, 47.927256]], "positions": [[1.236992, 1.525303, 47.829755], [1.153519, 1.605676, 7.697595], [1.139483, 1.610877, 15.590908], [3.915519, 1.156324, 8.096729], [3.890061, 1.133119, 15.952277], [1.526631, 4.287212, 47.829877], [1.608481, 4.367676, 7.697595], [1.60813, 4.370502, 15.631713], [4.370481, 3.918324, 8.096729], [4.375987, 3.903707, 16.002772], [0.19608, 0.037171, 1.976503], [0.277247, 0.056653, 9.871453], [0.210344, 0.117069, 17.765476], [2.56778, 2.799084, 1.976379], [2.484753, 2.818653, 9.871453], [2.521303, 2.750139, 17.763917], [1.145174, 1.59762, 4.116643], [1.153519, 1.605676, 12.04531], [1.145093, 1.617264, 19.967976], [3.891336, 1.112849, 3.776322], [3.915519, 1.156324, 11.646176], [3.910926, 1.177216, 19.623705], [1.619783, 4.360219, 4.115634], [1.608481, 4.367676, 12.04531], [1.574786, 4.363355, 19.767498], [4.397383, 3.874519, 3.77661], [4.370481, 3.918324, 11.646176], [4.331071, 3.956798, 19.626681], [5.25884, 5.46234, 5.924458], [5.246753, 5.467347, 13.820034], [3.028213, 2.700647, 5.924536], [3.039247, 2.705347, 13.820034], [2.896221, 2.801795, 21.738213], [0.014968, -0.011742, -0.005136], [0.0, 0.0, 7.897162], [-0.010396, 0.002885, 15.792914], [2.762, 2.762, 7.897162], [2.758249, 2.755552, 15.792191], [-0.004408, -0.015727, 3.951649], [0.0, 0.0, 11.845743], [-0.008818, 0.020072, 19.741392], [2.768738, 2.746279, 3.951563], [2.762, 2.762, 11.845743], [2.733571, 2.777522, 19.742657], [2.763513, 5.482596, 1.948408], [2.760352, 5.47461, 9.871453], [2.755633, 5.490465, 17.767164], [0.001062, 2.720207, 1.948955], [0.001648, 2.71261, 9.871453], [-0.007593, 2.737406, 17.793406], [2.760056, 0.037083, 5.918855], [2.763648, 0.04939, 13.820034], [5.527486, 2.799568, 5.918433], [5.522352, 2.81139, 13.820034], [5.489766, 2.796377, 21.764806], [1.363987, 1.399914, 23.683241], [1.378053, 1.383935, 31.797054], [1.38013, 1.38362, 39.856376], [4.132575, 1.380523, 23.773565], [4.140053, 1.378065, 31.798922], [4.142211, 1.38151, 39.864197], [3.990717, 1.227849, 0.071649], [1.376334, 4.148296, 23.726185], [1.383947, 4.145935, 31.797054], [1.382354, 4.145647, 39.856419], [4.125582, 4.162049, 23.820642], [4.145947, 4.140065, 31.798922], [4.144273, 4.143486, 39.864223], [4.297113, 3.989807, 0.072331], [0.028373, 0.014994, 25.756965], [0.001094, 0.00026, 33.814147], [0.011527, 0.002985, 41.874652], [2.735186, 2.750402, 25.755892], [2.760906, 2.76226, 33.814147], [2.751293, 2.764861, 41.874642], [1.380717, 1.382804, 27.785998], [1.378053, 1.383935, 35.831239], [1.390157, 1.377482, 43.904903], [4.14303, 1.383475, 27.764573], [4.140053, 1.378065, 35.829371], [4.153382, 1.395575, 43.867365], [1.380088, 4.144108, 27.775466], [1.383947, 4.145935, 35.831239], [1.373315, 4.139583, 43.904733], [4.141797, 4.145321, 27.755312], [4.145947, 4.140065, 35.829371], [4.134107, 4.157455, 43.867304], [5.438976, 5.453761, 21.738754], [5.518758, 5.522603, 29.783847], [5.522906, 5.52374, 37.846464], [5.475515, 5.525457, 45.904761], [2.7671, 2.765107, 29.783802], [2.763094, 2.76174, 37.846464], [2.812042, 2.763735, 45.904735], [-0.012552, 0.004673, 23.742508], [0.0, 0.0, 31.797988], [0.000901, 0.001554, 39.861066], [2.761925, 2.77312, 23.744363], [2.762, 2.762, 31.797988], [2.761528, 2.763543, 39.861067], [2.749003, 2.750238, -0.005206], [0.000495, 0.002788, 27.769965], [0.0, 0.0, 35.830305], [-0.002094, 0.005808, 43.889464], [2.759404, 2.76326, 27.771378], [2.762, 2.762, 35.830305], [2.765353, 2.767814, 43.889452], [2.758683, 0.004386, 25.762012], [2.762119, 2.6e-05, 33.814147], [2.762483, 0.003519, 41.873149], [5.520847, 2.766161, 25.754682], [5.523881, 2.762026, 33.814147], [5.524425, 2.765543, 41.873157], [2.744422, 5.553504, 21.772331], [2.761927, 5.524771, 29.784571], [2.761881, 5.523974, 37.846464], [2.763206, 5.535597, 45.881674], [-0.000562, 2.76312, 29.784328], [0.000119, 2.761974, 37.846464], [0.000379, 2.77364, 45.881741]]}}, "run_times": ["r²SCAN relaxation of a strained layer in the DFT code, 4 runs (20 atoms): 18 to 36 s each on 16 vCPUs (AMD EPYC).", "r²SCAN bands and permittivity of a strained layer in the DFT code, 2 runs (20 atoms): 57 to 104 s each on 16 vCPUs (AMD EPYC, Intel Xeon).", "r²SCAN, HSE06, dielectric-dependent hybrid and spin–orbit levels of a strained layer in the DFT code, 2 runs (20 atoms): 104 to 160 s each on 16 vCPUs (AMD EPYC, Intel Xeon).", "r²SCAN relaxation of the superlattice (120 atoms): 136 s on 16 vCPUs (AMD EPYC)."]}